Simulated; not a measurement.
{"formula": "TaOCl2", "space_group": "C2/m", "property": "spin–orbit splittings at the band edges", "method": {"name": "r²SCAN with spin–orbit coupling", "program": "dft", "known_error": "In our tests on 11 semiconductors with no atom heavier than tellurium, r²SCAN's split-off energies were typically 5% under the measured ones (in Carrier and Wei, arXiv:cond-mat/0403409), while its gaps are usually too narrow, and its spin splittings have had only one test against measurement (Sakano et al., arXiv:1205.3005)."}, "notes": ["The bands, and so the gap, were made self-consistent with spin–orbit coupling, with no atom moved.", "The crystal has an inversion, which with time reversal keeps every level twofold, so no band's spins are split.", "Coordinates of k are in the reciprocal axes of the conventional cell.", "The remaining notes are on the crystal's structure and ground state.", "The gap of a halide in r²SCAN+rVV10 is typically 25 to 35% too narrow, by our tests."], "values": {"r²SCAN_gap_without_the_coupling_eV": 1.14, "r²SCAN_gap_with_the_coupling_eV": 1.12, "valence_top_at": "near k = (0.79, 0.39, 0.27)", "conduction_bottom_at": "zone-boundary point k = (1, 0, −0.5)", "valence_spin_splitting_meV": 0, "valence_spin_splitting_coefficient_α_eV_Å": 0, "conduction_spin_splitting_meV": 0, "conduction_spin_splitting_coefficient_α_eV_Å": 0}, "structure": {"cell": {"a": 12.975, "b": 3.831, "c": 6.641, "beta": 105.46}, "sites": [["Ta", "4i", -0.0002, 0, 0.2181], ["O", "4i", 0.4986, 0, 0.2303], ["Cl", "4i", 0.1348, 0, 0.569], ["Cl", "4i", 0.1562, 0, 0.0827]], "relaxed_in": "r²SCAN+rVV10", "starting_structure": "a calculated one from the Open Quantum Materials Database"}, "ground_state": {"method": "r²SCAN+rVV10", "program": "dft", "energy_above_hull_meV_per_atom": 0, "magnetic_order": "none"}, "notes_on_the_results": {"notes": ["Without the coupling, neither edge is a threefold level that lies clear of the other bands, so no split-off energy is given."]}, "run_times": {"this_property": ["r²SCAN single point, 2 runs (8 atoms): 6 s (72 k-points) and 19 s (240 k-points) on 4 vCPUs.", "r²SCAN single point with band energies, 3 runs (8 atoms, 72 k-points): from 5 s (bands at 10 k-points) to 9 s (bands at 138 k-points) on 4 vCPUs (AMD EPYC), summing to 20 s.", "r²SCAN+SOC single point with band energies (8 atoms, 72 k-points, with a search for the band edges over many further k-points): 9 s on 16 vCPUs (AMD EPYC).", "Together these used 5.4 vCPU-minutes."]}}